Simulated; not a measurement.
{"formula": "BaAgPuTe3", "space_group": "Cmcm", "property": "magnetic ordering temperature, exchange couplings and magnons", "method": {"name": "r²SCAN+rVV10 fit to collinear orders' energies, with a classical Monte Carlo", "program": "The DFT code and UppASD 6.0.2", "known_error": "Our tests had too few crystals with such spins to give its error."}, "notes": ["These values belong to the calculated collinear order, which may well not be the real one, and another order would have others.", "The couplings are from the energies of collinear orders, with the relaxed crystal held. 12 runs were made, in cells of up to 24 atoms. The k-meshes have 32 to 81 points.", "The Curie–Weiss temperature is much rougher than an ordering temperature, and can have the wrong sign where couplings compete.", "With the same couplings, quantum spins S would have mean-field and Curie–Weiss temperatures (S + 1)/S times as large as these classical ones.", "The remaining notes are on the crystal's structure and ground state.", "A partly filled 5f shell has several states in r²SCAN, and a calculation can end in one that is up to 0.1 eV per atom above the lowest, with another gap and another ranking of the magnetic orders.", "r²SCAN+rVV10 can choose the wrong magnetic order, or give one to a crystal that really has none."], "caution": "Some of these results are doubtful; see the notes after them.", "structure": {"cell": {"a": 4.545, "b": 15.076, "c": 11.506}, "sites": [["Ag", "4c", 0, 0.4696, 0.25], ["Ba", "4c", 0, 0.7544, 0.25], ["Pu", "4a", 0, 0, 0], ["Te", "4c", 0, 0.0813, 0.25], ["Te", "8f", 0, 0.3597, 0.0544]], "relaxed_in": "r²SCAN+rVV10", "starting_structure": "a calculated one from the Alexandria database"}, "values": {"curie_temperature_K": null}, "ground_state": {"method": "r²SCAN+rVV10", "program": "dft", "energy_above_hull_meV_per_atom": 0, "magnetic_order": "ferromagnetic", "kind_of_order_is_decided_in_this_method": false}, "notes_on_the_results": {"notes": ["Because of the f moments of Pu, none of the figures below is given as a value.", "They are fitted to E = −Σ J e·e over pairs of unit vectors, so a positive J favours parallel spins. There are 4 couplings, out to 7.9 Å, which take in those of longer bonds. Of the couplings, 2 are too small to tell from none, and taken as none. The model lacks a coupling between spins two steps apart along a row of neighbours, at 9.1 Å, which no order in a merely doubled cell can show. The fit misses the energies by 0.14 meV per spin, where those energies span 14 meV per spin. So large a misfit could hide weak couplings that matter, so the results are rough. The spins are Pu 5.0 μB, by the orders' net moments. Spin–orbit coupling is left out, and the functional describes the f moments of Pu badly, so what follows may be far from the truth.", "The chief couplings in meV, each with the first atom's number of such neighbours: Pu–Pu +4.01 (2 at 4.55 Å), +2.88 (2 at 5.75 Å).", "All of one atom's couplings add up to: Pu +13.8 meV.", "In the model this order is stable against every small turn, so no spiral, canting or other order lies lower. But the coupling that the model lacks, two steps along a row, can turn such an order into a spiral, and usually lowers the ordering temperature. So a spiral isn't ruled out for the crystal.", "In a classical Monte Carlo (UppASD) it orders at 22 K, against 53 K in mean field. In one direction its order has next to no stiffness, since its layers or chains are hardly coupled or since couplings cancel, and a lone layer or chain of such spins never quite orders. So the Monte Carlo's figure is only an estimate: the temperature at which the order spreads across the finite sample that was simulated, or across one of its layers. Whether and where the real crystal orders would depend on its anisotropy and on quantum fluctuations, which are left out. The Curie–Weiss temperature is +53 K for these classical spins.", "Magnons, by UppASD's linear spin-wave theory without anisotropy: their band is 11 meV wide, and some spins twist almost freely, at least in one direction, so no stiffness is given for the long waves.", "The remaining notes are on the crystal's structure and ground state.", "The ground state's moments on plutonium are the spins alone, without the orbital moments that spin–orbit coupling brings. The real moments on plutonium, and their order, may be quite different, or they may vanish.", "The magnetic order is undecided, since the lowest states are too close to rank with confidence.", "The gap depends on the order: in r²SCAN+rVV10 and on the same k-points, another state, with opposed spins and no net moment, has a gap that is 0.12 eV wider.", "In r²SCAN+rVV10, a gap as narrow as this crystal's is often half the real one, or less."]}, "run_times": {"this_property": ["r²SCAN+rVV10 single point, 12 runs (spin-polarised): from 27 s (12 atoms, 81 k-points) to 4.8 min (24 atoms, 32 k-points) on 16 vCPUs, summing to 27 min.", "UppASD, classical Heisenberg Monte Carlo temperature scan with the model's ground state and spin waves (2 spins and 4 couplings per cell, supercells of some thousands of spins): 19 s on 16 vCPUs (Intel Xeon).", "Together these used 7.4 vCPU-hours."]}}